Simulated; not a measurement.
{"formula": "TiVCP", "space_group": "P-3m1", "property": "relaxed structure and formation energy", "method": {"name": "r²SCAN", "program": "dft", "known_error": "On compounds other than oxides and halides in our tests, it missed measured formation enthalpies by 0.06 eV per atom and volumes by 1.6% on average. Its competing phases and elements may have used any of our builds. Put on one zero, their energies agreed within 0.13 meV per atom in nine of ten, but about one magnetic run in fifty ended in another state."}, "notes": ["A learned potential took the relaxation's first steps, and DFT finished it. No distortion of lower symmetry was looked for, except any that an order of spins or orbitals brings, so the crystal may be unstable against one.", "The hull is built from a list of measured and predicted phases of these elements, in the same method. Most of those were relaxed by a learned potential and then loosely by DFT, which in a few left the potential's cell as it was.", "In our tests the cohesive energies of 22 transition metals missed by 0.4 eV per atom on average, and a compound carries its elements' errors in proportion.", "The states at the Fermi level are averaged over about 0.1 eV.", "A label such as C1 counts that element's sites, in the structure's order.", "The formation energy is relative to ω-Ti (lower in r²SCAN than its usual form), bcc V, graphite and black P (measured enthalpies usually start from red P or else from white P, which lies higher).", "Our list of phases has no other structure of this formula, so none was compared."], "structure": {"cell": {"a": 3.117, "c": 11.174}, "sites": [["Ti", "2d", "1/3", "2/3", 0.1044], ["V", "2d", "1/3", "2/3", 0.4061], ["C", "1a", 0, 0, 0], ["C", "1b", 0, 0, 0.5], ["P", "2d", "1/3", "2/3", 0.7386]], "relaxed_in": "r²SCAN", "before_relaxation": {"source": "a calculated one from the Open Quantum Materials Database", "space_group": "P-3m1", "cell": {"a": 3.112, "c": 11.234}, "sites": [["Ti", "2d", "1/3", "2/3", 0.1041], ["V", "2d", "1/3", "2/3", 0.4063], ["C", "1a", 0, 0, 0], ["C", "1b", 0, 0, 0.5], ["P", "2d", "1/3", "2/3", 0.7385]]}}, "values": {"formation_energy_eV_per_atom": -0.972, "energy_above_hull_meV_per_atom": 0, "cohesive_energy_eV_per_atom": 6.06, "band_gap_eV": 0.0, "states_at_fermi_level_per_eV_per_atom": 0.26, "unenhanced_sommerfeld_coefficient_mJ_per_K2_per_mol_of_atoms": 0.62, "density_g_per_cm3": 5.01, "volume_Å3_per_atom": 11.75, "magnetic_order": "none", "dimensions_of_bonding": 3, "is_polar": false, "nearest_neighbours_Å": {"V–C": 2.08, "Ti–C": 2.14, "V–P": 2.42}, "neighbours": {"Ti": "3 C at 2.14 Å, 3 P at 2.51 Å, 9 Ti (3 at 2.95 and 6 at 3.12 Å) and 1 V at 3.37 Å [TiC₃P₃ octahedron, angles 77 to 95°]", "V": "3 C at 2.08 Å, 3 P at 2.42 Å, 9 V (3 at 2.76 and 6 at 3.12 Å) and 1 Ti at 3.37 Å [VC₃P₃ octahedron, angles 80 to 97°]", "C1": "6 Ti at 2.14 Å", "C2": "6 V at 2.08 Å", "P": "3 V at 2.42 Å and 3 Ti at 2.51 Å"}, "lowest_mixture_of_other_formulas": [{"formula": "V2CP", "space_group": "P6_3/mmc", "share_of_atoms": 0.5, "formation_energy_eV_per_atom": -0.783, "structure_is_from": "the Materials Project"}, {"formula": "TiC", "space_group": "Fm-3m", "share_of_atoms": 0.25, "formation_energy_eV_per_atom": -0.98, "structure_is_from": "the Materials Project"}, {"formula": "TiP", "space_group": "P6_3/mmc", "share_of_atoms": 0.25, "formation_energy_eV_per_atom": -1.314, "structure_is_from": "the Materials Project"}], "energy_above_that_mixture_meV_per_atom": -7}, "notes_on_the_results": {"notes": ["Through its 3 C and 3 P, Ti shares a face with 1 V, edges with 9 Ti, and corners with 3 Ti (Ti–C–Ti 180°) and 6 V. Through its 3 C and 3 P, V shares a face with 1 Ti, edges with 9 V, and corners with 6 Ti and 3 V (V–C–V 180°).", "The relaxed crystal is itself among the listed phases, one from our own calculations.", "No lower state came from starting with parallel spins.", "It has no gap, as the valence and conduction bands overlap, by at least 0.58 eV."]}, "run_times": {"relaxation_and_ground_state": ["The learned potential PET-OMat, first guess at the structure, which DFT may not use (8 atoms): 9 s on 4 vCPUs (AMD EPYC).", "r²SCAN single point, 5 runs (8 atoms): from 6 s (450 k-points, light settings) to 11 s (1,215 k-points) on 4 vCPUs, summing to 41 s.", "r²SCAN relaxation (8 atoms, 576 k-points, 6 steps): 6 s on 16 vCPUs (AMD EPYC).", "r²SCAN single point with band energies, 2 runs (8 atoms, 676 k-points): 7 s (bands at 256 k-points) and 13 s (bands at 899 k-points) on 16 vCPUs (AMD EPYC).", "r²SCAN single point with band energies (8 atoms, 676 k-points, bands at 45 k-points): 11 s on 4 vCPUs (AMD EPYC).", "Together these used 11 vCPU-minutes."]}}